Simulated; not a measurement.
{"material": "Ca₅Au₂ on ZnO(0001)", "family": "contacts to zinc oxide and gallium oxide", "design": {"semiconductor": "ZnO", "face": "(0001)", "contact": "Ca5Au2"}, "name": "Ca₅Au₂ on ZnO(0001)", "semiconductor": "ZnO", "semiconductor_face": "(0001)", "contact": "Ca5Au2", "contact_structure": "relaxed from COD 1510371", "contact_space_group": "C2/c", "spin": "none, so any magnetic order is left out", "terminating_element": null, "segregated_element": null, "method": "Periodic cells of alternating semiconductor and contact, each with two interfaces and its own orientation of the contact, which takes the strain. The learned potential PET-MAD chose each cell's endings and arrangement. Our DFT code then relaxed all but the semiconductor's middle in r²SCAN (with that build's own PAW datasets, at 540 eV). That build's own runs of the bulk crystals set its energies and levels against tables of the crystals' lattices, energies of formation and HSE06 band edges. Those tables and the comparison with measurements were made beforehand, with older builds of our DFT code. The potential searched the cell twice, on slabs with 6 and with 12 Å of the contact, and the first structure was kept unless the second was over 0.02 J/m² lower by that potential. A barrier joins r²SCAN's Fermi level to the bulk's HSE06 band edges through the electrostatic potential in that middle, with spin–orbit coupling in the valence edge. It is the named face's, and the interface energy is the mean of that face's and the opposite one's. The interface energy is against the bulk semiconductor and the strained contact, whose strain energy is the learned potential's, at the chemical potentials given, which are in the middle of any range that is left free, and against the pure element for any added atoms. That with no reservoir has each cell at the potentials that favour it least, of those that the two crystals allow. A relaxation has settled once its forces are under 0.12 eV/Å and the next step promises under 0.03 eV, or once they are under 0.35 eV/Å and two steps have gained under 0.03 eV.", "check_against_measurements": {"summary": "This method failed its comparison with measurements on such contacts. Against published electron barriers of 28 contacts on ZnO and β-Ga₂O₃, it was 0.57 eV off (root mean square), and 0.28 eV too low on average. The difference between two contacts was 0.75 eV off, which is worse than the 0.25 eV of predicting none, as it makes barriers vary with the metal far more than measured ones do. Compounds and interface energies are unchecked. That comparison came before the search was made to favour stoichiometric faces, and a rerun of most of its cases was still worse than predicting none. The calculated gaps of ZnO and β-Ga₂O₃ are only 2.50 and 4.19 eV, against a measured 3.35 (as quoted in Allen's thesis, University of Canterbury, 2008) and 4.88 (as quoted by Mock et al., Physical Review B 96, 245205, 2017), so hole barriers are probably too low. So these values are this method's, and aren't known to be a real contact's.", "properties": {}}, "notes": ["on this polar face the barrier is rough, as the potential's slope in the semiconductor's middle is followed in a straight line to the face", "every interface is clean and at 0 K; the search lets the outer 3 to 4 Å of each crystal mix, which for a reactive metal can take up most or all of the contact, as that may be only 11 Å thick", "the search is short and can miss the lowest arrangement, and the barriers have no image lowering or band bending", "the k-mesh is shifted to leave out the zone's centre, so states at a band's very edge aren't sampled; a negative barrier means that the Fermi level lies in the band, and its size is rough", "VASP supplied the band edges' small steps from the k-mesh to the true extrema, and the spin–orbit shift", "in choosing the cells, any more or less O than a stoichiometric face has was priced at whichever end of the semiconductor's range of chemical potentials favours it least", "the search could add or remove outer atoms, so the element that meets the contact needn't be the one that usually ends this face"], "caution": "Some of these results are doubtful; see the notes after them.", "electron_barrier_eV": null, "hole_barrier_eV": null, "hse06_band_gap_eV": 2.5, "interface_energy_J_per_m2": -4.11, "interface_energy_with_no_reservoir_J_per_m2": -2.37, "values_are": "means over the cells", "cells_without_a_result": 0, "barrier_standard_error_eV": null, "barrier_standard_error_is": null, "chemical_potentials_against_the_elements_eV": {"Zn": -1.64, "O": -1.64, "Ca": -0.4, "Au": -1.0}, "cells": [{"contact_face": "(20-1)", "contact_strains_percent": [5.5, -6.1], "area_angstrom2": 72.7, "formula": "Au11Ca30O73Zn64", "electron_barrier_eV": null, "hole_barrier_eV": null, "interface_energy_J_per_m2": -4.11, "rough_electron_barrier_at_the_opposite_face_eV": null, "depth_of_the_deepest_atom_whose_bonding_differs_from_the_bulks_angstrom": 5.2, "k_mesh": [4, 2, 1], "largest_force_eV_per_angstrom": 0.085, "relaxation_settled": true, "thickest_mixed_layer_angstrom": 5.5, "contact_atoms": 41, "contact_atoms_over_3.6_angstrom_from_the_semiconductors": 13, "structure_from_the_learned_potential": {"lattice_angstrom": [[-6.478, -0.0, 0.0], [3.239, -11.219, 0.0], [-3.113, -2.146, 37.272]], "species": ["Au", "Ca", "O", "O", "O", "Au", "Ca", "Ca", "Ca", "Ca", "Ca", "Au", "O", "O", "O", "O", "O", "O", "O", "Zn", "Zn", "Zn", "Zn", "Zn", "Zn", "Zn", "Zn", "O", "O", "O", "O", "O", "O", "O", "O", "Zn", "Zn", "Zn", "Zn", "Zn", "Zn", "Zn", "Zn", "O", "O", "O", "O", "O", "O", "O", "O", "Zn", "Zn", "Zn", "Zn", "Zn", "Zn", "Zn", "Zn", "O", "O", "O", "O", "O", "O", "O", "O", "Zn", "Zn", "Zn", "Zn", "Zn", "Zn", "Zn", "Zn", "O", "O", "O", "O", "O", "O", "O", "O", "Zn", "Zn", "Zn", "Zn", "Zn", "Zn", "Zn", "Zn", "O", "O", "O", "O", "O", "O", "O", "O", "Zn", "Zn", "Zn", "Zn", "Zn", "Zn", "Zn", "Zn", "O", "O", "O", "O", "O", "O", "O", "O", "Zn", "Zn", "Zn", "Zn", "Zn", "Zn", "Zn", "Zn", "Zn", "Zn", "Zn", "Zn", "Zn", "O", "O", "O", "O", "Zn", "O", "Zn", "O", "Zn", "O", "Ca", "O", "Ca", "Ca", "O", "Ca", "O", "Ca", "O", "Ca", "O", "Ca", "O", "O", "Ca", "Ca", "Au", "Ca", "Au", "Au", "O", "Ca", "Au", "Ca", "Ca", "Ca", "Au", "Ca", "Ca", "Au", "Ca", "Ca", "Ca", "Au", "Ca", "Ca", "Au", "Ca", "Ca", "Ca"], "cartesian_positions_angstrom": [[0.596, -2.741, -14.933], [-4.184, -5.193, -14.774], [0.354, -6.182, -14.491], [3.334, -10.718, -13.907], [-0.192, -9.289, -13.82], [-3.125, -2.219, -14.601], [-2.41, -8.681, -13.07], [-0.969, -4.139, -12.642], [1.344, -10.675, -12.558], [0.405, -7.312, -12.394], [1.306, -1.147, -12.459], [-3.222, -5.875, -12.206], [1.636, -8.846, -11.241], [-1.561, -2.939, -10.838], [-1.546, -8.422, -10.948], [-0.012, -5.6, -10.888], [-4.893, -2.72, -10.768], [-0.004, -0.126, -10.837], [-3.328, -0.16, -10.896], [-3.271, -3.864, -10.29], [-1.756, -6.493, -10.155], [-3.24, -9.409, -10.203], [-4.603, -6.047, -10.044], [0.084, -3.733, -10.005], [-0.028, -9.474, -10.184], [-1.636, -1.115, -10.126], [-4.848, -0.964, -9.833], [-3.242, -3.724, -8.223], [-1.617, -6.563, -8.196], [-3.237, -9.352, -8.258], [1.614, -6.524, -8.175], [0.016, -9.364, -8.244], [0.012, -3.751, -8.087], [-1.628, -0.944, -8.184], [-4.86, -0.916, -7.959], [-3.212, -5.583, -7.514], [-1.614, -8.435, -7.553], [-4.823, -2.846, -7.446], [-0.02, -5.643, -7.489], [1.626, -8.401, -7.569], [-1.643, -2.82, -7.506], [0.046, -11.191, -7.458], [3.185, -11.187, -7.479], [-1.619, -8.422, -5.589], [-3.234, -5.613, -5.561], [-4.854, -2.809, -5.501], [1.621, -8.411, -5.6], [-0.004, -5.623, -5.537], [-1.623, -2.805, -5.548], [0.01, -11.203, -5.516], [-0.015, 0.017, -5.53], [-3.243, -9.332, -4.898], [1.624, -6.551, -4.902], [-0.007, -3.749, -4.894], [0.006, -9.327, -4.896], [-1.624, -6.561, -4.897], [-3.231, -3.75, -4.884], [-4.863, -0.925, -4.9], [-1.619, -0.944, -4.884], [-3.239, -9.35, -2.929], [1.619, -6.545, -2.929], [0.0, -3.74, -2.929], [0.0, -9.35, -2.929], [-1.619, -6.545, -2.929], [-3.239, -3.74, -2.929], [-4.858, -0.935, -2.929], [-1.619, -0.935, -2.929], [-1.619, -8.415, -2.296], [-3.239, -5.61, -2.296], [-4.858, -2.805, -2.296], [1.619, -8.415, -2.296], [0.0, -5.61, -2.296], [-1.619, -2.805, -2.296], [0.0, -11.219, -2.296], [0.0, 0.0, -2.296], [-1.619, -8.415, -0.316], [-3.239, -5.61, -0.316], [-4.858, -2.805, -0.316], [1.619, -8.415, -0.316], [0.0, -5.61, -0.316], [-1.619, -2.805, -0.316], [0.0, -11.219, -0.316], [0.0, 0.0, -0.316], [-3.239, -9.35, 0.316], [1.619, -6.545, 0.316], [0.0, -3.74, 0.316], [0.0, -9.35, 0.316], [-1.619, -6.545, 0.316], [-3.239, -3.74, 0.316], [-4.858, -0.935, 0.316], [-1.619, -0.935, 0.316], [-3.239, -9.35, 2.296], [1.619, -6.545, 2.296], [0.0, -3.74, 2.296], [0.0, -9.35, 2.296], [-1.619, -6.545, 2.296], [-3.239, -3.74, 2.296], [-4.858, -0.935, 2.296], [-1.619, -0.935, 2.296], [-1.619, -8.415, 2.929], [-3.239, -5.61, 2.929], [-4.858, -2.805, 2.929], [1.619, -8.415, 2.929], [0.0, -5.61, 2.929], [-1.619, -2.805, 2.929], [0.0, -11.219, 2.929], [0.0, 0.0, 2.929], [-1.679, -8.44, 4.943], [-3.194, -5.594, 4.886], [-4.835, -2.809, 4.884], [1.596, -8.436, 4.991], [0.051, -5.611, 4.985], [-1.618, -2.778, 4.908], [-0.034, -11.21, 4.91], [-0.016, 0.021, 5.048], [-3.266, -9.292, 5.744], [1.726, -6.568, 5.499], [0.009, -3.694, 5.418], [-0.062, -9.351, 5.601], [-1.611, -6.583, 5.512], [-3.241, -3.8, 5.665], [-4.825, -0.96, 5.559], [-1.692, -0.917, 5.495], [-4.531, -2.705, 7.538], [-0.074, -5.635, 7.478], [-1.92, -3.007, 7.519], [-6.328, -0.283, 7.505], [-2.359, -6.456, 7.819], [-0.153, -9.579, 7.547], [1.756, -6.436, 7.609], [0.022, -3.658, 7.599], [-1.714, -1.013, 7.716], [-3.712, -0.286, 7.94], [-3.499, -9.538, 7.845], [1.255, -8.317, 8.123], [-4.074, -3.326, 9.329], [-4.047, -5.252, 9.284], [-2.666, -6.751, 9.692], [-1.596, -9.124, 9.343], [-3.764, -0.098, 9.999], [0.271, -3.287, 10.043], [1.672, -10.676, 9.754], [0.4, -8.175, 9.948], [-2.818, -2.188, 10.737], [-5.201, -5.348, 10.891], [-0.807, -6.25, 11.015], [-0.66, -1.401, 10.964], [-4.296, -7.545, 11.038], [-1.619, -4.114, 11.475], [-5.306, -0.282, 11.695], [-3.408, -9.662, 11.195], [-4.433, -2.454, 12.43], [-3.692, -4.618, 12.487], [-0.37, -2.955, 13.061], [-2.543, -7.331, 13.551], [-4.55, -9.814, 13.18], [0.313, -7.026, 13.772], [-6.141, -0.217, 14.841], [-1.787, -3.257, 14.793], [-3.612, -1.942, 14.59], [-5.147, -4.672, 15.332], [-1.14, -9.24, 15.327], [-4.386, -7.531, 15.948], [-1.635, -5.339, 15.619], [1.238, -10.627, 16.189], [-7.125, -2.322, 16.538], [-4.367, -4.335, 18.164], [-2.769, -6.89, 18.332], [-0.134, -11.842, 18.619], [-3.468, -10.084, 18.424], [-0.131, -8.054, 18.731], [-6.03, -1.794, 19.401], [-1.068, -4.543, 19.784], [-3.94, -7.242, 21.169], [-5.662, -9.922, 20.807], [-4.188, -2.674, 21.645], [-1.178, -1.553, 21.956], [-2.359, -10.275, 21.74]]}, "structure_relaxed_in_r2scan": {"lattice_angstrom": [[-6.478, 0.0, 0.0], [3.239, -11.219, 0.0], [-3.23, -2.096, 37.373]], "species": ["Au", "Ca", "O", "O", "O", "Au", "Ca", "Ca", "Ca", "Ca", "Ca", "Au", "O", "O", "O", "O", "O", "O", "O", "Zn", "Zn", "Zn", "Zn", "Zn", "Zn", "Zn", "Zn", "O", "O", "O", "O", "O", "O", "O", "O", "Zn", "Zn", "Zn", "Zn", "Zn", "Zn", "Zn", "Zn", "O", "O", "O", "O", "O", "O", "O", "O", "Zn", "Zn", "Zn", "Zn", "Zn", "Zn", "Zn", "Zn", "O", "O", "O", "O", "O", "O", "O", "O", "Zn", "Zn", "Zn", "Zn", "Zn", "Zn", "Zn", "Zn", "O", "O", "O", "O", "O", "O", "O", "O", "Zn", "Zn", "Zn", "Zn", "Zn", "Zn", "Zn", "Zn", "O", "O", "O", "O", "O", "O", "O", "O", "Zn", "Zn", "Zn", "Zn", "Zn", "Zn", "Zn", "Zn", "O", "O", "O", "O", "O", "O", "O", "O", "Zn", "Zn", "Zn", "Zn", "Zn", "Zn", "Zn", "Zn", "Zn", "Zn", "Zn", "Zn", "Zn", "O", "O", "O", "O", "Zn", "O", "Zn", "O", "Zn", "O", "Ca", "O", "Ca", "Ca", "O", "Ca", "O", "Ca", "O", "Ca", "O", "Ca", "O", "O", "Ca", "Ca", "Au", "Ca", "Au", "Au", "O", "Ca", "Au", "Ca", "Ca", "Ca", "Au", "Ca", "Ca", "Au", "Ca", "Ca", "Ca", "Au", "Ca", "Ca", "Au", "Ca", "Ca", "Ca"], "cartesian_positions_angstrom": [[0.71, -2.807, -14.902], [-4.041, -5.281, -14.785], [0.505, -6.27, -14.533], [3.394, -10.737, -13.918], [-0.14, -9.289, -13.829], [-3.061, -2.252, -14.556], [-2.331, -8.713, -13.113], [-1.033, -4.022, -12.634], [1.376, -10.663, -12.579], [0.425, -7.305, -12.441], [1.364, -1.127, -12.475], [-3.18, -5.923, -12.133], [1.618, -8.828, -11.22], [-1.583, -2.93, -10.769], [-1.541, -8.44, -10.947], [-0.026, -5.592, -10.887], [-4.913, -2.694, -10.743], [-0.002, -0.113, -10.84], [-3.312, -0.154, -10.89], [-3.307, -3.804, -10.285], [-1.644, -6.567, -10.15], [-3.245, -9.393, -10.221], [-4.648, -6.044, -10.051], [0.075, -3.729, -10.003], [-0.004, -9.473, -10.192], [-1.639, -1.084, -10.129], [-4.864, -0.932, -9.842], [-3.251, -3.729, -8.216], [-1.629, -6.562, -8.198], [-3.243, -9.349, -8.256], [1.6, -6.527, -8.181], [0.007, -9.362, -8.237], [0.005, -3.753, -8.07], [-1.631, -0.94, -8.169], [-4.865, -0.913, -7.958], [-3.229, -5.587, -7.53], [-1.621, -8.438, -7.558], [-4.83, -2.84, -7.455], [-0.028, -5.641, -7.487], [1.622, -8.404, -7.58], [-1.65, -2.819, -7.519], [0.04, -11.188, -7.464], [3.183, -11.182, -7.487], [-1.622, -8.423, -5.582], [-3.238, -5.614, -5.56], [-4.856, -2.81, -5.496], [1.62, -8.411, -5.595], [-0.008, -5.624, -5.525], [-1.626, -2.806, -5.544], [0.008, -11.204, -5.51], [-0.016, 0.015, -5.525], [-3.246, -9.333, -4.905], [1.623, -6.551, -4.911], [-0.01, -3.746, -4.904], [0.005, -9.327, -4.905], [-1.63, -6.56, -4.906], [-3.233, -3.75, -4.895], [-4.864, -0.924, -4.909], [-1.621, -0.944, -4.894], [-3.239, -9.35, -2.929], [1.619, -6.545, -2.929], [0.0, -3.74, -2.929], [0.0, -9.35, -2.929], [-1.619, -6.545, -2.929], [-3.239, -3.74, -2.929], [-4.858, -0.935, -2.929], [-1.619, -0.935, -2.929], [-1.619, -8.415, -2.296], [-3.239, -5.61, -2.296], [-4.858, -2.805, -2.296], [1.619, -8.415, -2.296], [0.0, -5.61, -2.296], [-1.619, -2.805, -2.296], [0.0, -11.219, -2.296], [0.0, 0.0, -2.296], [-1.619, -8.415, -0.316], [-3.239, -5.61, -0.316], [-4.858, -2.805, -0.316], [1.619, -8.415, -0.316], [0.0, -5.61, -0.316], [-1.619, -2.805, -0.316], [0.0, -11.219, -0.316], [0.0, 0.0, -0.316], [-3.239, -9.35, 0.316], [1.619, -6.545, 0.316], [0.0, -3.74, 0.316], [0.0, -9.35, 0.316], [-1.619, -6.545, 0.316], [-3.239, -3.74, 0.316], [-4.858, -0.935, 0.316], [-1.619, -0.935, 0.316], [-3.239, -9.35, 2.296], [1.619, -6.545, 2.296], [0.0, -3.74, 2.296], [0.0, -9.35, 2.296], [-1.619, -6.545, 2.296], [-3.239, -3.74, 2.296], [-4.858, -0.935, 2.296], [-1.619, -0.935, 2.296], [-1.619, -8.415, 2.929], [-3.239, -5.61, 2.929], [-4.858, -2.805, 2.929], [1.619, -8.415, 2.929], [0.0, -5.61, 2.929], [-1.619, -2.805, 2.929], [0.0, -11.219, 2.929], [0.0, 0.0, 2.929], [-1.663, -8.453, 4.895], [-3.24, -5.562, 4.871], [-4.816, -2.776, 4.86], [1.605, -8.393, 4.996], [0.005, -5.635, 4.931], [-1.559, -2.764, 4.887], [-0.014, -11.207, 4.888], [0.001, 0.056, 5.044], [-3.25, -9.208, 5.799], [1.682, -6.504, 5.62], [0.061, -3.753, 5.432], [-0.053, -9.328, 5.6], [-1.641, -6.583, 5.59], [-3.19, -3.753, 5.573], [-4.812, -0.944, 5.557], [-1.668, -0.896, 5.499], [-4.401, -2.877, 7.56], [-0.196, -5.408, 7.973], [-1.8, -2.991, 7.497], [-6.296, -0.264, 7.448], [-2.274, -6.674, 7.853], [-0.155, -9.617, 7.53], [1.577, -6.436, 7.648], [0.16, -3.458, 7.441], [-1.681, -0.987, 7.612], [-3.717, -0.331, 7.9], [-3.508, -9.599, 7.859], [1.193, -8.307, 8.137], [-4.019, -3.523, 9.334], [-4.114, -5.45, 9.298], [-2.724, -6.959, 9.693], [-1.609, -9.226, 9.394], [-3.792, -0.241, 9.924], [0.377, -3.363, 10.198], [1.634, -10.699, 9.73], [0.452, -8.396, 9.985], [-2.785, -2.317, 10.732], [-5.128, -5.498, 11.012], [-0.825, -6.252, 10.921], [-0.679, -1.459, 10.85], [-4.302, -7.667, 11.107], [-1.595, -4.178, 11.617], [-5.336, -0.41, 11.657], [-3.404, -9.773, 11.224], [-4.503, -2.583, 12.368], [-3.669, -4.704, 12.559], [-0.389, -3.035, 13.163], [-2.545, -7.398, 13.648], [-4.526, -9.918, 13.177], [0.255, -7.166, 13.804], [-6.194, -0.34, 14.824], [-1.852, -3.304, 14.862], [-3.696, -2.048, 14.555], [-5.198, -4.706, 15.379], [-1.152, -9.428, 15.288], [-4.407, -7.576, 16.018], [-1.649, -5.373, 15.694], [1.263, -10.554, 16.333], [-7.2, -2.341, 16.567], [-4.42, -4.318, 18.203], [-2.766, -6.813, 18.409], [-0.129, -11.839, 18.716], [-3.449, -10.087, 18.551], [-0.169, -8.107, 18.744], [-6.025, -1.863, 19.435], [-1.095, -4.546, 19.867], [-3.921, -7.28, 21.276], [-5.672, -9.887, 20.888], [-4.207, -2.711, 21.77], [-1.223, -1.485, 22.025], [-2.318, -10.291, 21.857]]}}], "notes_on_the_results": {"why_null": "Values of electron_barrier_eV, hole_barrier_eV, barrier_standard_error_eV, barrier_standard_error_is and rough_electron_barrier_at_the_opposite_face_eV that aren't known to be sound are left out.", "notes": ["in cell 1 one or more of the contact's atoms have at least four O neighbours, as in their oxide, which the mixed layer's thickness can miss; the barrier is that of this reacted interface", "in cell 1 the two interfaces together hold much more O than the semiconductor's formula gives, as the search could add and remove atoms; a real contact with less O to draw on could have another barrier", "in its cell the two crystals have mixed, so the interface isn't abrupt: the barrier there is that of the mixed layer found, and not of the contact's own crystal and face, and the interface energy includes the heat of that reaction, as far as this thin cell and short search let it go", "the search could add or remove atoms at the chemical potentials given, as if from a reservoir, and the interface energy includes what that gained; had the two crystals been their only source, with pure elements left over, the same cells would give −2.37 J/m², or less if those elements reacted in turn"]}, "run_times": ["structure search with the learned potential PET-MAD (167 atoms): 934 s on 16 vCPUs (AMD EPYC).", "structure search with the learned potential PET-MAD (178 atoms): 765 s on 16 vCPUs (Intel Xeon).", "r²SCAN relaxation of a contact's cell in our DFT code (178 atoms): 463 s on 16 vCPUs (Intel Xeon).", "r²SCAN single point of a contact's cell in our DFT code (178 atoms): 80 s on 32 vCPUs (AMD EPYC).", "r²SCAN single point of the bulk semiconductor in our DFT code (4 atoms): 3 s on 16 vCPUs (AMD EPYC).", "r²SCAN single points of the bulk references in our DFT code, 6 runs (1 to 14 atoms): 3 to 57 s each on 8 vCPUs (AMD EPYC, Intel Xeon)."]}